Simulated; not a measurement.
{"formula": "Rb2Pu3O8(SeO3)2", "space_group": "P-1", "property": "magnetic ground state among collinear orders", "method": {"name": "r²SCAN+U (U = 1 eV on Pu)", "program": "dft", "known_error": "Our tests don't give its error for the magnetic order of a compound of Np or Pu, and it can choose the wrong order, or give one to a crystal that really has none."}, "notes": ["The moments are spins alone, and a site's is that within a sphere whose radius is about 0.4 of its atom's shortest bond.", "A label such as Pu1 counts that element's sites, in the structure's order.", "The values with spin–orbit coupling rest on a further run, with no atom moved and the spins started along c. All the others leave it out. A small change in an actinide's spin doesn't show that the coupling matters little.", "The moments on plutonium are the spins alone, without the orbital moment, which opposes the spin and is usually as large or larger. The real moments on plutonium, and their order, may be quite different, or they may vanish."], "caution": "Some of these results are doubtful; see the notes after them.", "structure": {"cell": {"a": 6.946, "b": 7.169, "c": 8.443, "alpha": 108.33, "beta": 100.32, "gamma": 101.84}, "sites": [["Rb", "2i", 0.2811, 0.6429, 0.1772], ["Pu", "1a", 0, 0, 0], ["Pu", "2i", 0.4063, 0.8093, 0.7775], ["Se", "2i", 0.1495, 0.3136, 0.4337], ["O", "2i", 0.0396, 0.7091, 0.7389], ["O", "2i", 0.0694, 0.2044, 0.9266], ["O", "2i", 0.2824, 0.561, 0.4905], ["O", "2i", 0.3123, 0.9645, 0.0159], ["O", "2i", 0.2763, 0.178, 0.3089], ["O", "2i", 0.3741, -0.0003, 0.6928], ["O", "2i", 0.4313, 0.6107, 0.8552]], "relaxed_in": "r²SCAN+U (U = 1 eV on Pu)", "starting_structure": "a guess, made by putting other elements into another crystal's structure, and relaxing or resizing it with learned potentials"}, "values": {"magnetic_order": "ferromagnetic", "kind_of_order_is_decided_in_this_method": false, "net_moment_μB_per_formula_unit": 6.0, "magnetisation_T": 0.19, "site_moments_μB": {"Pu1": 1.73, "Pu2": 1.66, "O2": -0.11, "O4": -0.05, "O6": -0.11, "O7": -0.1}, "with_spin_orbit": {"sizes_of_spin_moments_μB": {"Pu": 1.55}, "net_spin_moment_μB_per_formula_unit": 5.61}, "without_it_on_the_same_k_points": {"sizes_of_spin_moments_μB": {"Pu": 1.68}, "net_spin_moment_μB_per_formula_unit": 6.0}, "list_of_orders": [{"order": "spins opposed in none of the Pu2–Pu2 pairs at 3.69 Å, none at 5.90 Å and all at 6.32 Å", "energy_meV_per_magnetic_atom": 0.0}, {"order": "parallel spins", "energy_meV_per_magnetic_atom": 0}, {"order": "spins opposed in none of the Pu2–Pu2 pairs at 3.69 Å, all at 5.90 Å and none at 6.32 Å", "energy_meV_per_magnetic_atom": 0.1}, {"order": "spins opposed in none of the Pu2–Pu2 pairs at 3.69 Å, all at 5.90 Å and all at 6.32 Å", "energy_meV_per_magnetic_atom": 0.1}, {"order": "spins opposed in all of the Pu2–Pu2 pairs at 3.69 Å, none at 5.90 Å and none at 6.32 Å", "energy_meV_per_magnetic_atom": 3.9}]}, "ground_state": {"method": "r²SCAN+U", "program": "dft", "energy_above_hull_meV_per_atom": 42}, "notes_on_the_results": {"notes": ["By their coarse meshes of k-points, the list's energies can be several meV off.", "The crystal's relaxation moved far from the starting structure.", "The magnetic order is undecided, since the lowest states are too close to rank with confidence. One of them has opposed spins and no net moment, and the values are for another.", "This is the lowest state found from 19 collinear starts. The list's distances and energies, per Pu, are from rougher runs with fewer k-points, on the structure relaxed from parallel spins. With the full k-points, and relaxed only where that promised a gain, the best other state lies within 0.1 meV per Pu of it. In the rougher runs, an opposed order at +2.0 meV per Pu has a gap in r²SCAN+U that is 0.08 eV wider than parallel spins'. The list leaves out further states, from +2.0 up.", "The electrons with a U may settle in several states, and this is the lowest that a search found in this cell."]}}